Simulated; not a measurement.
{"formula": "WFe3", "space_group": "Immm", "property": "relaxed structure and formation energy", "method": {"name": "r²SCAN", "program": "dft", "known_error": "On magnetic metals in our tests, it missed measured formation enthalpies by 0.08 eV per atom and volumes by 2% on average. Its competing phases and elements may have used any of our builds. Put on one zero, their energies agreed within 0.13 meV per atom in nine of ten, but about one magnetic run in fifty ended in another state."}, "notes": ["A learned potential took the relaxation's first steps, and DFT finished it. No distortion of lower symmetry was looked for, except any that an order of spins or orbitals brings, so the crystal may be unstable against one.", "The values with spin–orbit coupling rest on a further run, with no atom moved and the spins started along c. All the others leave it out.", "The hull is built from a list of measured and predicted phases of these elements, in the same method. Most of those were relaxed by a learned potential and then loosely by DFT, which in a few left the potential's cell as it was.", "In our tests the cohesive energies of 22 transition metals missed by 0.4 eV per atom on average, and a compound carries its elements' errors in proportion.", "The states at the Fermi level are averaged over about 0.1 eV.", "A label such as Fe1 counts that element's sites, in the structure's order.", "The formation energy is relative to bcc W and ferromagnetic bcc Fe.", "r²SCAN puts the magnetic metals Cr, Fe and Co too low in energy beside many of their compounds, so one that has been made can seem unstable, most of all where that element is among its competing phases. In our tests, the formation energies of CoSb, Co₂P, Zr₂Co, HfCo₂, FeGe, FeSi and Cr₃Si lay about 0.1 to 0.2 eV per atom above measured ones, but those of Pt's alloys with Cr or Fe (CrPt₃, FePt, FePt₃ and Fe₃Pt) lay about as far below.", "r²SCAN can give a metal moments that are too large, or that the real one lacks, and can choose the wrong order."], "structure": {"cell": {"a": 2.972, "b": 4.109, "c": 8.201}, "sites": [["W", "2a", 0, 0, 0], ["Fe", "2c", 0.5, 0.5, 0], ["Fe", "4j", 0.5, 0, 0.2544]], "relaxed_in": "r²SCAN", "before_relaxation": {"source": "a calculated one from the Alexandria database", "space_group": "Immm", "cell": {"a": 3.013, "b": 4.073, "c": 8.177}, "sites": [["W", "2a", 0, 0, 0], ["Fe", "2c", 0.5, 0.5, 0], ["Fe", "4j", 0.5, 0, 0.2535]]}}, "values": {"formation_energy_eV_per_atom": 0.126, "energy_above_hull_meV_per_atom": 126, "cohesive_energy_eV_per_atom": 5.36, "band_gap_eV": 0.0, "states_at_fermi_level_per_eV_per_atom": 0.49, "unenhanced_sommerfeld_coefficient_mJ_per_K2_per_mol_of_atoms": 1.16, "density_g_per_cm3": 11.65, "volume_Å3_per_atom": 12.52, "magnetic_order": "ferrimagnetic", "kind_of_order_is_decided_in_this_method": true, "net_moment_μB_per_formula_unit": 6.19, "formation_energy_with_spin_orbit_eV_per_atom": 0.131, "band_gap_with_spin_orbit_eV": 0.0, "states_at_fermi_level_with_spin_orbit_per_eV_per_atom": 0.5, "dimensions_of_bonding": 3, "is_polar": false, "nearest_neighbours_Å": {"Fe–Fe": 2.5, "W–Fe": 2.54}, "neighbours": {"W": "12 Fe (4 at 2.54, 4 at 2.56 and 4 at 2.88 Å) and 2 W at 2.97 Å", "Fe1": "10 Fe (4 at 2.50, 4 at 2.93 and 2 at 2.97 Å) and 4 W at 2.54 Å", "Fe2": "10 Fe (6 at 2.50 to 2.54 and 4 at 2.93 to 2.97 Å) and 4 W (2 at 2.56 and 2 at 2.88 Å)"}, "lowest_mixture_of_other_formulas": [{"formula": "Fe", "share_of_atoms": 0.75}, {"formula": "W", "share_of_atoms": 0.25}], "energy_above_that_mixture_meV_per_atom": 126}, "notes_on_the_results": {"notes": ["Another structure of this formula, one from the Materials Project in space group Cmcm, lies 85 meV per atom above the crystal."]}, "run_times": {"relaxation_and_ground_state": ["The learned potential PET-OMat, first guess at the structure, which DFT may not use (4 atoms): 16 s on 4 vCPUs (AMD EPYC).", "r²SCAN single point, 4 runs (4 atoms, spin-polarised): from 18 s (160 k-points) to 52 s (960 k-points, light settings) on 4 vCPUs (Intel Xeon), summing to 2.6 min.", "r²SCAN relaxation, 4 runs (spin-polarised): from 11 s (4 atoms, 768 k-points, 8 steps) to 36 s (8 atoms, 448 k-points, 10 steps) on 16 vCPUs (Intel Xeon), summing to 1.8 min.", "r²SCAN single point, 12 runs (light settings): from 8 s (4 atoms, 960 k-points) to 26 s (8 atoms, 480 k-points, spin-polarised) on 4 vCPUs (Intel Xeon), summing to 3.4 min.", "r²SCAN single point, 8 runs (8 atoms, spin-polarised): from 4 s (480 k-points, light settings) to 20 s (512 k-points, light settings) on 16 vCPUs, summing to 91 s.", "r²SCAN single point with band energies (4 atoms, 4,096 k-points, bands at 639 k-points, spin-polarised): 10 s on 16 vCPUs (AMD EPYC).", "r²SCAN single point with density of states (4 atoms, 3,087 k-points, spin-polarised): 26 s on 16 vCPUs (Intel Xeon).", "r²SCAN+SOC single point with density of states (4 atoms, 3,087 k-points): 50 s on 16 vCPUs (Intel Xeon).", "Together these used 1.7 vCPU-hours."]}}